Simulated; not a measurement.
{"formula": "ScTi", "space_group": "Pmmn", "property": "electric field gradients and quadrupole couplings", "method": {"name": "r²SCAN", "program": "dft", "known_error": "In our tests on 74 crystals, none a known magnet or with a U, 83 quadrupole couplings lay typically 10% from the measured ones, but small ones can be far off, and in four salts with nearly degenerate d orbitals Fe's Mössbauer splittings were mostly 1.6 to 3 times too large."}, "notes": ["The gradients are for atoms at rest. Vzz is the tensor's principal value of largest size. A coupling is the size of eQVzz/h, for the isotope's tabulated quadrupole moment Q (Stone, IAEA, INDC(NDS)-0833, 2021). A site's number counts its element's sites in the structure's order.", "The gradients are those of the magnetic state, whose order, uneven filling of the orbitals or slight distortion can give a site a gradient or an asymmetry that the structure's symmetry forbids. Where it makes a site's atoms differ, the largest is given. An NQR line leaves out the hyperfine field of that order, which would split it.", "The remaining notes are on the crystal's structure and ground state.", "r²SCAN can give a metal moments that are too large, or that the real one lacks, and can choose the wrong order."], "caution": "Some of these results are doubtful; see the notes after them.", "structure": {"origin_choice": 2, "cell": {"a": 3.112, "b": 4.921, "c": 10.904}, "sites": [["Sc", "2a", 0.25, 0.25, 0.0559], ["Sc", "2b", 0.25, 0.75, 0.2246], ["Ti", "2a", 0.25, 0.25, 0.5314], ["Ti", "2b", 0.25, 0.75, 0.687]], "relaxed_in": "r²SCAN", "starting_structure": "a calculated one from the Open Quantum Materials Database"}, "values": {"sites": {"Sc1": {"Vzz_1e21_V_per_m2": 2.56, "asymmetry": 0.83, "Vzz_axis": "along b", "isotope": "45Sc", "quadrupole_coupling_size_MHz": 13.6, "highest_NQR_line_MHz": 2.7}, "Sc2": {"Vzz_1e21_V_per_m2": 1.13, "asymmetry": 0.18, "Vzz_axis": "along b", "isotope": "45Sc", "quadrupole_coupling_size_MHz": 6.01, "highest_NQR_line_MHz": 1.28}, "Ti1": {"Vzz_1e21_V_per_m2": 1.01, "asymmetry": 0.26, "isotope": "49Ti", "quadrupole_coupling_size_MHz": 6.02, "highest_NQR_line_MHz": 1.28}, "Ti2": {"Vzz_1e21_V_per_m2": 1.91, "asymmetry": 0.32, "isotope": "49Ti", "quadrupole_coupling_size_MHz": 11.4, "highest_NQR_line_MHz": 2.42}}}, "ground_state": {"method": "r²SCAN", "program": "dft", "energy_above_hull_meV_per_atom": 78, "magnetic_order": "antiferromagnetic"}, "notes_on_the_results": {"notes": ["At Ti1 and Ti2, a coarser mesh of k-points may change the gradient by up to a quarter, or by 0.04 × 10²¹ V/m² where it is small.", "Where the asymmetry is near 1, Vzz's sign and axis say little.", "The remaining notes are on the crystal's structure and ground state.", "Another structure of this formula, one from OQMD in space group Pbcm, lies 23 meV per atom below the crystal.", "In its magnetic order, a distortion shifts atoms by up to 0.02 Å, which is averaged out in the structure that is given."]}, "run_times": {"this_property": ["r²SCAN single point with electric field gradients, 2 runs (16 atoms, spin-polarised): 47 s (270 k-points) and 3.0 min (600 k-points) on 16 vCPUs."]}}